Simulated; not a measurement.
{"formula": "Rh2NbGe", "space_group": "I4/mmm", "property": "Bader charges", "method": {"name": "r²SCAN, with Bader's analysis of the density", "program": "our DFT code", "known_error": "In our tests on over 100 crystals, our DFT code's and VASP's mean charges of an element differed by 0.01 e in the median, and by about 0.3 e at most, in perchlorates, where our DFT code's match a calculation with all the electrons."}, "notes": ["A Bader charge is not an oxidation state: in a salt it's usually smaller, and in an alloy it also counts how the atoms share the space.", "Our own script averages the atoms' charges, and gives any maximum of the density on a bond between two like atoms of a non-metal or metalloid to those atoms.", "Electrons between the atoms, as in an electride, count as an atom's unless the density has a maximum there."], "structure": {"cell": {"a": 3.909, "c": 7.715}, "sites": [["Rh", "4d", 0, 0.5, 0.25], ["Nb", "2a", 0, 0, 0], ["Ge", "2b", 0, 0, 0.5]], "relaxed_in": "r²SCAN", "starting_structure": "a calculated one from the Alexandria database"}, "values": {"mean_charges_e": {"Rh": -0.59, "Nb": 1.35, "Ge": -0.17}, "mean_basin_volumes_Å3": {"Rh": 15.9, "Nb": 12.5, "Ge": 14.6}}, "ground_state": {"method": "r²SCAN", "program": "our DFT code", "energy_above_hull_meV_per_atom": 67, "magnetic_order": "none"}, "run_times": {"this_property": ["Our DFT code, r²SCAN single point with Bader charges (4 atoms, 3,456 k-points): 18 s on 4 vCPUs (AMD EPYC)."]}}